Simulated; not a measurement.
{"formula": "InGaSb2", "space_group": "R3m", "property": "Mössbauer parameters", "of": {"nucleus": "121Sb"}, "method": {"name": "r²SCAN+rVV10", "program": "dft", "known_error": "In our tests its isomer shifts missed 16 measured ones by 0.5 mm/s on average, and its quadrupole couplings missed 83 measured ones of various elements, three of them Sb's, by 10% in the median."}, "notes": ["The parameters are for atoms at rest. Velocities are for the γ ray of 37.13 keV. The coupling is eQVzz, for the ground level's tabulated quadrupole moment Q of −543 mb (Stone, IAEA, INDC(NDS)-0833, 2021). A site's number counts its element's sites in the structure's order.", "The isomer shift is against InSb, from the density at the nucleus by a straight line that is fitted to the measured shifts of 16 sites. In our tests that line put InSb itself at +0.47 mm/s, and not at zero. How well it ranks similar crystals hasn't been tested.", "Spin–orbit coupling is left out, which can move the gradients at and beside In and Sb. In our tests it moved some heavy elements' by next to nothing, and Bi's in Bi₂Se₃ by over half."], "caution": "The crystal's structure or ground state is in some doubt; see the notes after the results.", "structure": {"cell": {"a": 4.463, "c": 21.955}, "sites": [["In", "3a", 0, 0, 0], ["Ga", "3a", 0, 0, 0.4992], ["Sb", "3a", 0, 0, 0.1284], ["Sb", "3a", 0, 0, 0.6195]], "relaxed_in": "r²SCAN+rVV10", "starting_structure": "a calculated one from the Alexandria database"}, "values": {"sites": {"Sb1": {"isomer_shift_mm_per_s": 0.36, "quadrupole_coupling_mm_per_s": 1.56, "Vzz_1e21_V_per_m2": -3.56, "asymmetry": 0, "Vzz_axis": "along c (towards a neighbouring In)"}, "Sb2": {"isomer_shift_mm_per_s": 0.66, "quadrupole_coupling_mm_per_s": -1.99, "Vzz_1e21_V_per_m2": 4.55, "asymmetry": 0, "Vzz_axis": "along c (towards a neighbouring Ga)"}}, "mean_isomer_shift_mm_per_s": 0.51}, "ground_state": {"method": "r²SCAN+rVV10", "program": "dft", "energy_above_hull_meV_per_atom": 24, "magnetic_order": "none"}, "notes_on_the_results": {"notes": ["By Löwdin's projections, Sb1's valence shell holds 1.46 s and 3.37 p electrons, of which the p orbital along the axis of Vzz holds 1.15 electrons, and the two across it 1.11 each on average; Sb2's valence shell holds 1.44 s and 3.49 p electrons, of which the p orbital along the axis of Vzz holds 1.13 electrons, and the two across it 1.18 each on average. These counts move charge from anions to cations, so they compare only between sites with like neighbours, and to about 0.03 electron. In our tests an imbalance of under 0.2 electron followed the gradient poorly. In a few test crystals an s electron was worth about −19 mm/s of shift, and a p electron +1.", "The remaining notes are on the crystal's structure and ground state.", "Another structure of this formula, one from Alexandria in space group I-42d, lies 18 meV per atom below the crystal.", "The ground state's bands, in r²SCAN+rVV10, touch or overlap only slightly, and that functional can close a real gap."]}, "run_times": {"this_property": ["r²SCAN+rVV10 single point with electric field gradients, 2 runs (4 atoms): 10 s (2,916 k-points) and 23 s (8,788 k-points) on 16 vCPUs (AMD EPYC).", "r²SCAN+rVV10 single point (4 atoms, 1,728 k-points): 34 s on 4 vCPUs (AMD EPYC).", "Together these used 11 vCPU-minutes."]}}